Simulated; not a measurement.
{"property": "core-level binding energies and their shifts (XPS)", "surface": "bare Ge(100), with buckled dimers (p(2×2))", "species": "SiH2I2 (diiodosilane), after a reaction on the surface. It is split into H2ISi (bonded to the surface's Ge) and I (bonded to the surface's Ge). Within the adsorbate 1 I–Si bond opened.", "structure_from": "r²SCAN+rVV10 in our DFT code relaxed it, after a search with a learned potential. That search was for the whole adsorbate and met this product on the way, so other products may lie lower, and the barrier to it wasn't calculated. In that functional it lies at -2.36 eV from the clean slab and the free adsorbate.", "series": ["Core levels of the products of the adsorption of the disubstituted silanes, SiH2X2, on bare Ge(100), with buckled dimers (p(2×2)), changing the group X", "Core levels of the products of the adsorption of SiH2I2 on the bare (100) faces of group IV, changing the crystal", "Core levels of the products of the adsorption of SiH2I2 on Ge(100), changing how the surface is ended"], "slab": "The slab was cut from the bulk crystal, with 7 atomic layers and an H-capped back. The lowest 2 layers and their H are held. Here its cell has 56 Ge, 18 H, Si and 2 I in all, on 1.28 nm², which makes 0.78 of the added species per nm². The p(2×2) buckling stands in for the real face's closely related c(4×2).", "definition": "A binding energy is the energy that takes one electron out of that atom's core shell, with the other electrons relaxed and the nuclei held, as in the main line of an X-ray photoelectron spectrum (XPS). It counts from the clean face's vacuum level, with the substrate's own lines held where they are on the clean face, as spectra are aligned in practice. A measured spectrum counts from the sample's Fermi level, and so lies several eV lower, so it's the distances between the lines here, the substrate's included, that compare with one. A shift is this line less the other, so that a positive one is a higher binding energy. Its initial-state part is the change in the depth of the shell's Kohn–Sham level without a hole, and its final-state part is the rest, which is negative where the hole is better screened. Satellites, multiplets and vibrations are left out.", "method": "Plane-wave PAW DFT in VASP 6.6.1, in r²SCAN, HSE06 and PBEsol, all on that one structure, with a cutoff of 450 eV, real-space projectors, Gaussian smearing of 0.05 eV, a shifted 2×2 mesh, and the Coulomb kernel cut off across the vacuum. The PAW files are Ge_d, H, Si_GW and I. Each energy is the difference of two self-consistent total energies, with and without the hole (ΔSCF). The hole is spherical and has no spin, and the rest of the core is frozen. The runs have no spin. The electron leaves the slab. Our own classical correction turns the thin slab, with a hole in every cell, into a thick solid with one hole. It treats the hole as a charge in a layered dielectric (after Komsa and Pasquarello, Phys. Rev. Lett. 110, 095505, 2013), whose permittivity is the slab's own answer to a field in r²SCAN. With a hole the bands' fillings are held, with few or no empty bands, so VASP's warnings of too few bands and of their order are expected. The energy is minimised until a step gains under 3 meV, or for at most 16 steps (twice, if those still gain over 30), in PBEsol from the ground state's orbitals, and then in each other functional from the last one's. That aims at the state which grows out of the ground state, though where the hole pulls an empty level down, electrons can drift into it. Ge's 3d shell is in the valence, so a hole in its 3p shell stands in for one in 3d. HSE06 took one point of that mesh, plus r²SCAN's change from there to the whole mesh. Charges are Bader's, from critic2, and count the hole's own. They're only a rough guide to a shift, since a hole makes its atom's basin swell, and the border between two atoms of one element moves easily. So a species' gain of Bader electrons overstates what the hole draws from the slab, most of all where its atom is bonded to the surface. A bond here is a distance within about 0.4 Å of the sum of two covalent radii. For H that is 0.3 Å, so a line's fragment may be named without an H that bridges to the surface.", "scale": "The calculation gives only differences, so each functional is made to match one measured line of each element, which no shift depends on: Si 2p3/2 at 107.1 eV in SiH4 gas (our estimate from the 107.3 eV that Ozaki et al., 2016 give for Si 2p, which we take for the doublet's centre); I 3d5/2 at 627.56 eV in HI gas (as given by Beach, 1985); Ge 3d5/2 at 36.85 eV in GeH4 gas (our estimate from the unresolved doublet's 36.9 eV in Perry and Jolly, 1973, on a later calibration).", "known_errors": "Our lab check was on bare and ended faces of Si, Ge, diamond and SiC, small organic molecules on Si and Ge, and bare III–V faces. r²SCAN missed 31 measured shifts between two lines of one element in one sample by 0.12 eV on average, or 25% of their mean size (HSE06 by 0.12 eV and PBEsol by 0.14 eV), and by 0.6 at most, and had the right sign in 24 of the 25 of 0.2 eV or more. It missed 6 distances between lines of unlike elements by 0.17 eV on average, or 0.06% (HSE06 by 0.16 eV and PBEsol by 0.24 eV), and by 0.3 at most. In a change of those from one species or surface to another it missed by 0.23 eV, or 25% of the changes' mean size. That met our own marks. It had no case like this one, with such a species on this sort of substrate, so these values' errors may be larger. On the molecules by which we chose the PAW files, r²SCAN's shifts differed on average from those of all-electron PySCF, whose whole core relaxes, by 0.18 eV for Si (7%; 6 molecules; 0.11 eV in the final-state part alone), 0.05 eV for I (1%; 3 molecules; 0.32 eV in the final-state part alone) and 0.04 eV for Ge (1%; 5 molecules; 0.10 eV in the final-state part alone). In tests on a few insulators and semiconductors, a line moved by 0.03 eV on average and 0.16 at most with the holes twice as far apart, at the same coverage (21 holes, in PBEsol); by 0.03 eV on average and 0.10 at most with a thicker slab (9 holes, in PBEsol); by 0.01 eV on average and 0.08 at most with a finer k-mesh (15 holes, in PBEsol); by 0.03 eV on average and 0.13 at most with a cutoff of 600 eV and exact projectors (9 holes, in r²SCAN). No shift of a surface species from a free molecule was checked against measurements, and such a one also has the error of the face's vacuum level. The lines are for this coverage, and include the field of the species in the other cells. In three PBEsol tests outside metals, a quarter of the coverage moved a line by 0.14 to 0.37 eV, or 14 to 27% of the species' change to the vacuum level. A line also depends on its structure: bonds 0.02 Å shorter moved one molecule's Hf 4f by 0.22 eV.", "substrate": {"about": "Its own lines are of a hole on one atom near the clean slab's middle, which is only 4 Å under its outermost atoms, moved by their initial-state shifts to the mean of that element's atoms there.", "binding_energy_eV": {"Ge 3d5/2": {"r²SCAN": 33.8, "HSE06": 33.82, "PBEsol": 33.82}}, "standard_deviation_of_those_atoms'_levels_in_r²SCAN_eV": {"Ge": 0.07}, "electronic_permittivity_in_the_slab's_middle_in_r²SCAN": 15.1, "change_of_the_vacuum_level_from_the_clean_face's_in_r²SCAN_eV": -0.09}, "lines": [{"line": "Si 2p3/2", "atom": "Si1", "which_is": "Si in H2ISi, bonded to 2 H and I, and to Ge of the surface", "atoms_like_it_with_itself": 1, "bond_lengths_ang": {"H": [1.48, 1.48], "I": [2.55], "surface Ge": [2.38]}, "height_over_the_clean_face's_outermost_heavy_atom_ang": 1.6, "doubt": "Its energy was slow to settle, probably as electrons drifted into a level that the hole pulls down. So every functional's value may include some or all of that transfer, and a measured line may be split, or lie higher. ", "binding_energy_eV": {"r²SCAN": 105.61, "HSE06": 105.66, "PBEsol": 105.51}, "shifts": [{"from": "free SiH2I2's Si bonded to 2 H and 2 I", "eV": {"r²SCAN": -2.41, "HSE06": -2.41, "PBEsol": -2.46}, "initial-state_part_in_r²SCAN_eV": -0.27, "final-state_part_in_r²SCAN_eV": -2.14}], "in_r²SCAN": {"bader_charge_without_and_with_the_hole_e": [1.78, 0.77], "species'_gain_of_bader_electrons_with_the_hole": 0.74, "correction_for_the_hole's_images_already_included_eV": 2.45}}, {"line": "I 3d5/2", "atom": "I2", "which_is": "I in H2ISi, bonded to Si, and to Ge of the surface", "atoms_like_it_with_itself": 1, "bond_lengths_ang": {"Si": [2.55], "surface Ge": [2.91]}, "height_over_the_clean_face's_outermost_heavy_atom_ang": 1.9, "binding_energy_eV": {"r²SCAN": 625.34, "HSE06": 625.3, "PBEsol": 625.24}, "shifts": [{"from": "free SiH2I2's I bonded to Si", "eV": {"r²SCAN": -1.3, "HSE06": -1.34, "PBEsol": -1.41}, "initial-state_part_in_r²SCAN_eV": 0.94, "final-state_part_in_r²SCAN_eV": -2.24}], "in_r²SCAN": {"bader_charge_without_and_with_the_hole_e": [-0.43, 0.09], "species'_gain_of_bader_electrons_with_the_hole": 0.43, "correction_for_the_hole's_images_already_included_eV": 2.5}}, {"line": "I 3d5/2", "atom": "I3", "which_is": "I, bonded to Ge of the surface", "atoms_like_it_with_itself": 1, "bond_lengths_ang": {"surface Ge": [2.58]}, "height_over_the_clean_face's_outermost_heavy_atom_ang": 1.9, "binding_energy_eV": {"r²SCAN": 624.06, "HSE06": 624.02, "PBEsol": 624.03}, "shifts": [{"from": "free SiH2I2's I bonded to Si", "eV": {"r²SCAN": -2.58, "HSE06": -2.62, "PBEsol": -2.62}, "initial-state_part_in_r²SCAN_eV": -0.4, "final-state_part_in_r²SCAN_eV": -2.18}], "in_r²SCAN": {"bader_charge_without_and_with_the_hole_e": [-0.38, 0.16], "species'_gain_of_bader_electrons_with_the_hole": 0.39, "correction_for_the_hole's_images_already_included_eV": 2.5}}, {"line": "Ge 3d5/2", "atom": "Ge4", "which_is": "surface Ge bonded to 3 Ge, and to Si of the species", "atoms_like_it_with_itself": 1, "bond_lengths_ang": {"Ge": [2.45, 2.47, 2.52], "species Si": [2.38]}, "height_over_the_clean_face's_outermost_heavy_atom_ang": -0.5, "binding_energy_eV": {"r²SCAN": 33.99, "HSE06": 34.04, "PBEsol": 33.99}, "shifts": [{"from": "the substrate's own line", "eV": {"r²SCAN": 0.19, "HSE06": 0.22, "PBEsol": 0.17}, "initial-state_part_in_r²SCAN_eV": 0.11, "final-state_part_in_r²SCAN_eV": 0.08}], "in_r²SCAN": {"bader_charge_without_and_with_the_hole_e": [-0.09, -0.57], "correction_for_the_hole's_images_already_included_eV": 2.32}}, {"line": "Ge 3d5/2", "atom": "Ge5", "which_is": "surface Ge bonded to 3 Ge, and to I of the species", "atoms_like_it_with_itself": 2, "bond_lengths_ang": {"Ge": [2.46, 2.47, 2.52], "species I": [2.58]}, "height_over_the_clean_face's_outermost_heavy_atom_ang": -0.5, "binding_energy_eV": {"r²SCAN": 34.18, "HSE06": 34.24, "PBEsol": 34.16}, "shifts": [{"from": "the substrate's own line", "eV": {"r²SCAN": 0.38, "HSE06": 0.42, "PBEsol": 0.34}, "initial-state_part_in_r²SCAN_eV": 0.26, "final-state_part_in_r²SCAN_eV": 0.12}], "in_r²SCAN": {"bader_charge_without_and_with_the_hole_e": [0.23, -0.09], "range_of_the_like_atoms'_initial-state_shifts_from_this_one_eV": [0.0, 0.07], "correction_for_the_hole's_images_already_included_eV": 2.33}}], "agreement_of_the_functionals": {"shifts_whose_sign_they_agree_on": 5, "shifts_whose_sign_they_disagree_on": 0, "their_mean_span": "0.07 eV, or 5% of the shifts' mean size"}, "clean_face's_top_atoms'_binding_energies_in_r²SCAN_eV": ["Ge bonded to 3 Ge, 0.0 Å deep: 33.29", "Ge bonded to 4 Ge, 1.6 Å deep: 33.65", "Ge bonded to 3 Ge, 0.8 Å deep: 33.86"], "structure": {"about": "In Å, with z along the outward normal. The atoms with lines are numbered, and the rest of the species and the slab's nearest atoms follow.", "cell_ang": [[11.313, 0.0, 0.0], [0.0, 11.313, 0.0], [0.0, 0.0, 23.0]], "atoms": ["Si1 0.00 0.00 0.00", "I2 1.75 1.82 0.28", "I3 2.63 -3.39 0.33", "Ge4 0.33 -1.08 -2.09", "Ge5 2.08 -2.89 -2.14", "H 0.16 -0.78 1.25", "H -1.26 0.78 0.05", "Ge 1.23 0.76 -3.44", "Ge 4.00 -1.79 -3.24", "Ge -1.64 -2.01 -3.25", "Ge 0.96 -4.80 -3.21", "Ge 3.20 1.57 -2.24", "Ge -0.27 -3.40 -4.81"]}, "run_times": ["the ground state of a slab in VASP, in PBEsol and then r²SCAN, with its answer to a field (77 atoms): 947 s on 16 vCPUs (AMD EPYC).", "the ground state of a slab in VASP, in PBEsol and then r²SCAN and then HSE06 (77 atoms): 2,468 s on 16 vCPUs (AMD EPYC).", "a core hole of a slab in VASP, in PBEsol and then r²SCAN, 5 runs (77 atoms): 466 to 802 s each on 16 vCPUs (AMD EPYC, Intel Xeon).", "a core hole of a slab in VASP, in PBEsol and then r²SCAN and then HSE06, 5 runs (77 atoms): 1,142 to 2,152 s each on 16 vCPUs (AMD EPYC, Intel Xeon)."]}